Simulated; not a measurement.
{"formula": "Ba4ZnTiTa2O12", "space_group": "I4_1/amd", "property": "electric field gradients and quadrupole couplings", "method": {"name": "r²SCAN", "program": "dft", "known_error": "In our tests on 74 crystals, 83 quadrupole couplings of various elements lay typically 10% from the measured ones, and within 25% four times in five, though small ones can be far off."}, "notes": ["The gradients are for atoms at rest. Vzz is the tensor's principal value of largest size. A coupling is the size of eQVzz/h, for the isotope's tabulated quadrupole moment Q (Stone, IAEA, INDC(NDS)-0833, 2021). A site's number counts its element's sites in the structure's order.", "Spin–orbit coupling is left out, which can move the gradients at and beside Ta. In our tests it moved some heavy elements' by next to nothing, and Bi's in Bi₂Se₃ by over half.", "The remaining notes are on the crystal's structure and ground state.", "The gap in r²SCAN is typically 20 to 30% too narrow, by our tests."], "caution": "Some of these results are doubtful; see the notes after them.", "structure": {"origin_choice": 2, "cell": {"a": 8.112, "c": 16.376}, "sites": [["Ba", "16f", 0.2432, 0, 0], ["Zn", "4a", 0, 0.75, 0.125], ["Ti", "4b", 0, 0.25, 0.375], ["Ta", "8e", 0, 0.25, 0.1264], ["O", "8e", 0, 0.25, 0.0091], ["O", "8e", 0, 0.25, 0.2548], ["O", "16h", 0, 0.0021, 0.3783], ["O", "16h", 0, 0.0091, 0.1298]], "relaxed_in": "r²SCAN", "starting_structure": "a calculated one from the Alexandria database"}, "values": {"sites": {"Ba": {"Vzz_1e21_V_per_m2": -3.07, "asymmetry": 0.24, "isotope": "137Ba", "quadrupole_coupling_size_MHz": 17.5, "highest_NQR_line_MHz": 8.83}, "Zn": {"Vzz_1e21_V_per_m2": 3.38, "asymmetry": 0.0, "Vzz_axis": "along c (towards a neighbouring O)", "isotope": "67Zn", "quadrupole_coupling_size_MHz": 9.98, "highest_NQR_line_MHz": 2.99}, "Ti": {"Vzz_1e21_V_per_m2": -2.62, "asymmetry": 0.0, "isotope": "49Ti", "quadrupole_coupling_size_MHz": 15.7, "highest_NQR_line_MHz": 3.35}, "Ta": {"Vzz_1e21_V_per_m2": -26.1, "asymmetry": 0.68, "isotope": "181Ta", "quadrupole_coupling_size_MHz": 2004, "highest_NQR_line_MHz": 408}, "O1": {"Vzz_1e21_V_per_m2": -1.56, "asymmetry": 0.96, "isotope": "17O", "quadrupole_coupling_size_MHz": 0.968, "highest_NQR_line_MHz": 0.258}, "O2": {"Vzz_1e21_V_per_m2": 2.12, "asymmetry": 0.09, "isotope": "17O", "quadrupole_coupling_size_MHz": 1.31, "highest_NQR_line_MHz": 0.392}, "O3": {"Vzz_1e21_V_per_m2": 3.09, "asymmetry": 0.1, "isotope": "17O", "quadrupole_coupling_size_MHz": 1.91, "highest_NQR_line_MHz": 0.572}, "O4": {"Vzz_1e21_V_per_m2": 1.78, "asymmetry": 0.45, "isotope": "17O", "quadrupole_coupling_size_MHz": 1.1, "highest_NQR_line_MHz": 0.318}}}, "ground_state": {"method": "r²SCAN", "program": "dft", "energy_above_hull_meV_per_atom": 8, "magnetic_order": "none"}, "notes_on_the_results": {"notes": ["Where the asymmetry is near 1, Vzz's sign and axis say little.", "The remaining notes are on the crystal's structure and ground state.", "Learned potentials relaxed some other structures of this formula and put them higher, and DFT didn't calculate them, so one may still be lower."]}, "run_times": {"this_property": ["r²SCAN single point with electric field gradients (40 atoms, 75 k-points): 12 s on 16 vCPUs (AMD EPYC)."]}}